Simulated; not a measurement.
{"formula": "BaSr2RuO5", "space_group": "Immm", "property": "lattice thermal conductivity", "of": {"temperature_K": 300}, "method": {"name": "harmonic phonons by finite displacements in r²SCAN", "program": "Our DFT code for the forces and phonopy 4.13 for the interpolation, with our own scripts for the force constants and sums", "known_error": "In our tests of r²SCAN, 11 of 136 crystals with a measured structure had an imaginary mode, and in 7 crystals whose lowest mode was at 20i to 73i cm⁻¹, VASP's lay within 9 cm⁻¹ of it."}, "notes": ["Its magnetic state has less symmetry than its space group, as has any distortion that comes with it, which can split modes, and where it makes two kinds of one named point, the softer is listed.", "The electrons are smeared by 0.15 eV, which weakens any anomaly that comes from the Fermi surface.", "The k-points can move a metal's low modes far: in our tests a denser mesh raised one by half in one metal, and made a large imaginary one real in another.", "The spectrum is that of this magnetic state, and weak moments that the real metal lacks could hide an instability.", "Wavevectors q are in the reciprocal axes of the conventional cell.", "The remaining notes are on the crystal's structure and ground state.", "Without a U, r²SCAN can turn an insulating oxide or halide with moments into a metal.", "r²SCAN can give a metal moments that are too large, or that the real one lacks, and can choose the wrong order."], "caution": "The crystal's structure or ground state is in some doubt; see the notes after the results.", "structure": {"cell": {"a": 3.916, "b": 5.961, "c": 11.73}, "sites": [["Ba", "2a", 0, 0, 0], ["Sr", "4j", 0.5, 0, 0.2885], ["Ru", "2c", 0.5, 0.5, 0], ["O", "2d", 0.5, 0, 0.5], ["O", "8l", 0, 0.2353, 0.3739]], "relaxed_in": "r²SCAN", "starting_structure": "a calculated one from the Alexandria database"}, "values": {"conductivity_W_per_m_K": null}, "ground_state": {"method": "r²SCAN", "program": "our DFT code", "energy_above_hull_meV_per_atom": 0, "magnetic_order": "antiferromagnetic"}, "notes_on_the_results": {"notes": ["No conductivity was calculated, since the Boltzmann equation needs every phonon to be real.", "There are imaginary modes at 1 of the 6 wavevectors that were calculated. The lowest calculated mode is 55i cm⁻¹ at q = (1/2, 0, 1/2). It has 99% of its kinetic energy on O. O moves furthest. So in r²SCAN the crystal would distort at 0 K, but that functional can invent such a mode in a magnetic metal. In our test it gave a stable ferromagnet (hcp Co) a mode of about 250i cm⁻¹ in two codes, where PBEsol has a real one at 266 cm⁻¹.", "The remaining notes are on the crystal's structure and ground state.", "The ground state leaves out spin–orbit coupling, which is strong on Ru, and can change or remove the moments, and with them the order and any gap."]}, "run_times": {"this_property": ["Our DFT code, r²SCAN single point, 118 runs (spin-polarised): from 31 s (18 atoms, 240 k-points) to 6.4 min (36 atoms, 256 k-points) on 16 vCPUs, summing to 5.4 h.", "phonopy, phonon spectrum and thermal properties from given force constants (9 atoms): 2 s on 4 vCPUs (AMD EPYC).", "phonopy, phonon density of states from given force constants (9 atoms): 1 s on 4 vCPUs (AMD EPYC).", "Together these used 87 vCPU-hours."]}}